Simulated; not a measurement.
{"material": "amorphous SiO₂/largely crystalline HfO₂ with an oxide layer of 75% V and 25% Lu", "family": "dipole layers between amorphous silica and largely crystalline hafnia", "design": {"dopant": "Lu", "codopant": "V", "share": 75}, "added_cations_1e14_per_cm2": {"Lu": 1.81, "V": 5.44}, "method": "Learned potentials made this structure. NEP89 quenched the two films, and PET-MAD relaxed them, and then, with every mass set to 25 u, melted the middle of the stack at 5000 K, held it at 3200 K for 4.5 ps, cooled it to 1400 K in 9 ps and then to 100 K, and relaxed it. r²SCAN at 500 eV (PAW, Γ point, dipole correction) then relaxed it for up to 12 steps, towards 0.12 eV/Å. Atoms tagged 0 stayed where the potentials put them, and those tagged 2 moved as one body. The undoped stacks' and crystalline oxides' values were calculated beforehand in the DFT code, with the same PAW files. A threshold shift is the vacuum step of a blank, which is the same stack with a layer of HfO₂, less this stack's.", "check_against_measurements": "This method missed its check: for six elements, differences between mean shifts were 0.32 V off, where 0.25 was allowed and predicting no change gives 0.44. That supports a large change's direction, and not its size. The other quantities are unchecked. No measured shift was compared for Lu. No measured shift was compared for V.", "limits": "There is no silicon channel, gate metal or fixed charge, and the layer was put at the interface by hand. The potentials have no explicit long-range electrostatics. PET-MAD's energies favour large dipoles more than r²SCAN's do, so it probably exaggerates differences between layers. The slab's free faces can set its gap. The melt's height is fixed by an assumed volume for each oxide, which the added thickness mostly repeats.", "note": "This is one small glass. Its step scatters from glass to glass by 0.6 to 1.2 V, depending on the layer, so only the mean of many is a prediction. A state's shares are as the DFT code divides it among the atoms, and another division would give other shares.", "zero_of_the_shifts": "The blank only adds HfO₂ to HfO₂, which should shift nothing, yet its vacuum step lies 0.26 ± 0.05 V from that of the stack with no layer, for an unknown cause. So the zero of these shifts is unsure by about that much, and those from the blank were mostly more negative than the measured ones. This layer's mean shift is negative from the blank and positive from the stack with no layer, so the calculation doesn't show which way it moves a threshold.", "threshold_shift_of_all_cells_V": {"mean": -0.112, "standard_error": 0.066, "cells": 127, "mean_from_the_stack_with_no_layer": 0.15}, "r2SCAN": {"vacuum_step_hafnia_less_silica_eV": 0.026, "slab_gap_eV": 1.485, "highest_filled_state_shares": {"O": 0.93, "Si": 0.0, "Hf": 0.04, "V": 0.02, "Lu": 0.01}, "lowest_empty_state_shares": {"O": 0.27, "Si": 0.02, "Hf": 0.0, "V": 0.7, "Lu": 0.01}, "threshold_shift_V": -1.648, "largest_force_left_eV_per_angstrom": 0.858, "dopants": {"Lu": {"effective_coordination_number": 5.84, "oxygen_bond_angstrom": 2.246, "share_of_its_oxygens_on_Si": 0.27, "share_of_its_oxygens_on_Hf": 0.45}, "V": {"effective_coordination_number": 4.0, "oxygen_bond_angstrom": 1.74, "share_of_its_oxygens_on_Si": 0.23, "share_of_its_oxygens_on_Hf": 0.58}}, "Si_O_Si_bridges": 44, "oxygens_on_one_Si": 8, "O_O_bonds": 0}, "structure_from_the_learned_potentials": {"cell_angstrom": [10.5, 10.5, 30.0], "elements": "O Si O Si O O O Si Si Si Si O O O O O O O Si O O O O O O O O Si Si O O O Si Si Si Si O O O O O Si O Si Si O O Si O O O Si Si Si O O Si O O O O O O O O O O Si Si O O Si O O O O Hf O Hf O Hf O O O O O O O Hf O O O O Hf O Hf Hf Hf Hf Hf O O O O O O O O Hf Hf O O O O O O O O Hf Hf O O Hf O Hf O O Hf O Hf O Hf O O Hf O Hf O Hf Hf O Hf O O V V O V O O O O V O V O O Lu O O O O O O O Lu V O O O", "tags": "11100011011101111000110011011101001011001111000111100000000100000100000112211211111112122112122122112222121111211122211212222222211211212212112211111111111111111111111111", "positions_angstrom": [[7.578, 4.316, 12.181], [4.383, 6.697, 13.121], [4.363, 1.606, 13.831], [8.991, 2.382, 6.504], [5.299, 9.043, 7.404], [9.316, 6.219, 5.418], [9.684, 2.943, 17.491], [9.354, 1.239, 11.482], [4.609, 7.704, 7.986], [0.837, 5.425, 10.214], [6.95, 2.846, 11.664], [1.702, 10.265, 10.365], [9.418, 9.768, 7.766], [8.043, 1.794, 12.294], [9.818, 5.572, 9.685], [3.696, 7.408, 11.832], [4.01, 5.353, 9.883], [3.86, 3.095, 8.292], [1.38, 1.75, 6.863], [6.755, 5.609, 5.411], [0.656, 5.122, 11.816], [4.402, 7.841, 9.556], [10.026, 8.776, 5.417], [5.055, 3.831, 6.152], [6.953, 2.62, 10.067], [8.873, 0.922, 9.965], [8.08, 2.36, 7.858], [3.444, 6.831, 10.365], [7.088, 7.693, 13.877], [1.203, 8.437, 12.304], [10.437, 7.407, 7.616], [7.603, 3.819, 15.174], [5.292, 5.45, 6.084], [2.692, 6.386, 6.435], [2.67, 0.864, 9.651], [8.342, 5.941, 9.044], [7.106, 5.634, 10.08], [7.5, 6.986, 12.394], [0.071, 2.704, 6.777], [8.96, 0.892, 5.8], [1.728, 4.172, 9.657], [3.966, 2.217, 12.428], [1.831, 6.731, 10.075], [0.587, 9.434, 11.175], [9.948, 10.167, 6.268], [8.339, 5.241, 7.603], [8.464, 3.611, 5.585], [7.614, 1.492, 9.108], [10.059, 10.393, 12.011], [2.69, 3.301, 12.668], [5.309, 5.584, 12.312], [4.161, 2.634, 6.77], [5.199, 0.071, 7.918], [8.218, 5.172, 5.984], [0.951, 0.298, 6.265], [2.693, 2.35, 6.098], [10.4, 7.28, 5.985], [2.547, 5.174, 7.528], [3.906, 0.121, 8.897], [10.256, 8.614, 10.06], [8.208, 7.57, 8.885], [5.4, 6.366, 7.451], [3.919, 6.022, 5.401], [6.625, 0.3, 8.626], [1.715, 1.569, 8.427], [5.402, 2.914, 12.009], [4.995, 1.237, 6.792], [9.597, 8.398, 8.616], [3.162, 4.442, 8.856], [3.12, 7.67, 7.329], [1.366, 6.71, 5.584], [6.805, 5.703, 11.676], [9.184, 9.171, 16.221], [1.776, 9.74, 24.595], [1.778, 6.243, 24.599], [5.678, 4.512, 19.19], [4.016, 4.52, 20.364], [1.775, 2.74, 24.595], [6.603, 9.62, 19.206], [2.842, 6.216, 20.576], [6.361, 2.46, 19.118], [1.976, 2.926, 17.107], [5.182, 2.655, 20.915], [5.332, 6.271, 20.983], [0.205, 3.592, 13.898], [4.182, 4.493, 22.585], [7.666, 0.867, 18.926], [9.431, 4.498, 22.584], [2.927, 7.991, 24.17], [5.365, 7.855, 19.014], [0.134, 9.77, 20.985], [9.435, 7.99, 22.586], [2.319, 0.574, 18.971], [2.924, 0.991, 24.168], [6.702, 0.993, 22.782], [1.384, 6.389, 19.077], [0.341, 9.741, 23.066], [5.592, 6.242, 23.07], [3.997, 7.969, 20.495], [9.233, 8.029, 20.473], [9.428, 0.997, 22.583], [1.456, 4.493, 22.781], [9.468, 9.745, 24.534], [9.466, 2.745, 24.535], [7.896, 7.934, 18.918], [9.469, 6.242, 24.541], [5.293, 9.645, 20.935], [2.546, 8.306, 19.032], [3.812, 0.998, 20.462], [9.363, 4.514, 20.408], [6.706, 4.494, 22.779], [0.099, 6.331, 20.84], [0.012, 2.688, 20.866], [8.055, 9.713, 20.739], [4.178, 0.992, 22.585], [7.029, 6.242, 24.598], [4.219, 9.743, 24.543], [3.166, 5.035, 18.375], [10.038, 7.328, 16.011], [8.173, 0.993, 24.167], [2.776, 2.821, 20.09], [4.219, 6.24, 24.538], [8.178, 7.992, 24.169], [1.461, 7.992, 22.779], [2.924, 4.49, 24.169], [7.025, 2.744, 24.596], [6.709, 7.991, 22.781], [5.588, 2.744, 23.069], [7.027, 9.741, 24.596], [9.084, 1.025, 20.422], [0.501, 4.509, 19.134], [5.589, 9.741, 23.07], [0.925, 6.73, 17.17], [5.179, 0.747, 19.063], [0.339, 2.743, 23.066], [8.29, 5.03, 18.522], [8.176, 4.493, 24.169], [1.453, 0.992, 22.778], [1.058, 2.493, 18.877], [0.341, 6.243, 23.069], [7.027, 3.088, 17.343], [6.703, 6.282, 19.393], [4.184, 7.998, 22.588], [4.215, 2.742, 24.538], [1.494, 7.509, 13.789], [8.53, 4.006, 17.032], [0.202, 8.283, 19.099], [3.46, 3.793, 17.105], [8.084, 6.187, 20.816], [10.45, 0.781, 18.999], [6.578, 9.493, 17.024], [4.621, 2.621, 17.512], [0.984, 3.512, 12.482], [9.463, 5.312, 16.152], [7.635, 9.906, 15.8], [3.355, 1.615, 10.96], [8.013, 2.904, 20.354], [5.8, 2.61, 15.526], [0.054, 2.367, 11.508], [2.678, 9.724, 20.968], [7.421, 1.028, 15.552], [1.284, 8.494, 15.06], [5.465, 7.478, 14.01], [7.304, 9.258, 14.117], [4.115, 4.2, 15.611], [8.891, 4.961, 14.124], [1.461, 9.661, 19.633], [3.009, 6.528, 13.994], [8.056, 6.881, 14.864], [0.136, 6.539, 14.099]]}, "structure_after_r2SCAN": {"cell_angstrom": [10.5, 10.5, 30.0], "elements": "O Si O Si O O O Si Si Si Si O O O O O O O Si O O O O O O O O Si Si O O O Si Si Si Si O O O O O Si O Si Si O O Si O O O Si Si Si O O Si O O O O O O O O O O Si Si O O Si O O O O Hf O Hf O Hf O O O O O O O Hf O O O O Hf O Hf Hf Hf Hf Hf O O O O O O O O Hf Hf O O O O O O O O Hf Hf O O Hf O Hf O O Hf O Hf O Hf O O Hf O Hf O Hf Hf O Hf O O V V O V O O O O V O V O O Lu O O O O O O O Lu V O O O", "tags": "11100011011101111000110011011101001011001111000111100000000100000100000112211211111112122112122122112222121111211122211212222222211211212212112211111111111111111111111111", "positions_angstrom": [[7.502, 4.095, 12.102], [4.227, 6.401, 13.055], [4.057, 1.069, 13.683], [8.991, 2.382, 6.504], [5.299, 9.043, 7.404], [9.316, 6.219, 5.418], [9.363, 2.202, 17.045], [9.384, 1.159, 11.468], [4.609, 7.704, 7.986], [0.838, 5.418, 10.235], [6.891, 2.612, 11.726], [1.725, 10.185, 10.378], [9.418, 9.768, 7.766], [8.036, 1.595, 12.277], [9.826, 5.574, 9.674], [3.807, 7.408, 11.826], [4.032, 5.37, 9.835], [3.86, 3.095, 8.292], [1.38, 1.75, 6.863], [6.755, 5.609, 5.411], [0.61, 5.073, 11.826], [4.373, 7.86, 9.543], [10.026, 8.776, 5.417], [5.055, 3.831, 6.152], [6.781, 2.459, 10.12], [8.909, 0.961, 9.924], [8.08, 2.36, 7.858], [3.462, 6.829, 10.382], [6.891, 7.308, 13.955], [1.15, 8.283, 12.302], [10.437, 7.407, 7.616], [7.54, 3.39, 14.849], [5.292, 5.45, 6.084], [2.692, 6.386, 6.435], [2.635, 0.804, 9.628], [8.342, 5.941, 9.044], [7.106, 5.563, 10.049], [7.454, 6.602, 12.527], [0.071, 2.704, 6.777], [8.96, 0.892, 5.8], [1.738, 4.171, 9.67], [3.838, 1.964, 12.416], [1.85, 6.711, 10.105], [0.615, 9.328, 11.207], [9.948, 10.167, 6.268], [8.339, 5.241, 7.603], [8.464, 3.611, 5.585], [7.605, 1.483, 9.112], [10.075, 10.316, 11.987], [2.663, 3.138, 12.696], [5.186, 5.331, 12.176], [4.161, 2.634, 6.77], [5.199, 0.071, 7.918], [8.218, 5.172, 5.984], [0.951, 0.298, 6.265], [2.693, 2.35, 6.098], [10.4, 7.28, 5.985], [2.547, 5.174, 7.528], [3.906, 0.121, 8.897], [10.273, 8.582, 10.041], [8.208, 7.57, 8.885], [5.4, 6.366, 7.451], [3.919, 6.022, 5.401], [6.625, 0.3, 8.626], [1.715, 1.569, 8.427], [5.408, 2.589, 12.332], [4.995, 1.237, 6.792], [9.597, 8.398, 8.616], [3.162, 4.442, 8.856], [3.12, 7.67, 7.329], [1.366, 6.71, 5.584], [6.713, 5.467, 11.625], [9.069, 8.88, 16.005], [1.384, 8.966, 24.108], [1.385, 5.469, 24.112], [5.311, 3.764, 18.752], [3.661, 3.762, 19.921], [1.382, 1.966, 24.108], [6.243, 8.881, 18.704], [2.482, 5.468, 20.104], [6.038, 1.735, 18.658], [1.658, 2.192, 16.619], [4.828, 1.896, 20.431], [4.942, 5.534, 20.5], [0.191, 3.557, 13.915], [3.789, 3.719, 22.099], [7.349, 0.147, 18.426], [9.039, 3.724, 22.098], [2.535, 7.217, 23.684], [4.985, 7.133, 18.545], [-0.208, 8.874, 20.45], [9.042, 7.216, 22.099], [2.019, -0.172, 18.474], [2.531, 0.217, 23.681], [6.31, 0.219, 22.295], [1.094, 5.548, 18.572], [-0.051, 8.967, 22.579], [5.2, 5.468, 22.583], [3.612, 7.238, 20.024], [8.847, 7.217, 19.963], [9.036, 0.223, 22.096], [1.064, 3.719, 22.294], [9.075, 8.971, 24.047], [9.073, 1.971, 24.048], [7.536, 7.131, 18.346], [9.077, 5.468, 24.054], [4.911, 8.907, 20.446], [2.068, 7.57, 18.625], [3.49, 0.251, 19.983], [9.009, 3.757, 19.946], [6.314, 3.72, 22.293], [-0.271, 5.582, 20.33], [-0.357, 1.912, 20.361], [7.702, 8.931, 20.199], [3.785, 0.218, 22.098], [6.636, 5.468, 24.112], [3.826, 8.969, 24.056], [2.825, 4.262, 17.944], [9.646, 6.89, 16.351], [7.781, 0.219, 23.68], [2.42, 2.064, 19.621], [3.826, 5.466, 24.052], [7.785, 7.218, 23.683], [1.069, 7.218, 22.292], [2.532, 3.716, 23.682], [6.633, 1.97, 24.11], [6.316, 7.217, 22.294], [5.196, 1.97, 22.582], [6.635, 8.967, 24.109], [8.72, 0.272, 19.936], [0.176, 3.73, 18.679], [5.197, 8.967, 22.583], [0.883, 6.078, 16.685], [4.857, 0.017, 18.58], [-0.054, 1.969, 22.579], [7.955, 4.283, 18.208], [7.783, 3.719, 23.682], [1.06, 0.218, 22.292], [0.734, 1.733, 18.389], [-0.052, 5.469, 22.583], [6.706, 2.543, 16.942], [6.332, 5.528, 18.943], [3.791, 7.224, 22.101], [3.823, 1.968, 24.051], [1.352, 7.319, 13.838], [8.262, 3.353, 16.632], [-0.357, 7.436, 18.371], [3.138, 3.072, 16.644], [7.685, 5.473, 20.388], [10.169, -0.036, 18.573], [6.335, 8.928, 16.578], [4.325, 1.914, 17.012], [0.975, 3.47, 12.508], [9.23, 4.822, 16.111], [7.525, 9.544, 15.564], [3.342, 1.61, 10.869], [7.651, 2.13, 19.927], [5.582, 2.123, 15.111], [0.054, 2.316, 11.545], [2.312, 9.03, 20.498], [7.203, 0.643, 15.232], [1.639, 8.35, 15.005], [5.29, 7.041, 14.077], [7.178, 8.875, 13.923], [3.846, 3.64, 15.234], [8.791, 4.86, 14.046], [1.105, 8.974, 19.147], [2.769, 6.102, 13.703], [7.747, 6.528, 15.062], [-0.188, 6.617, 14.237]]}, "run_times": ["melt and quench of 2 cells with the learned potential PET-MAD, 64 runs (170 atoms): 2,165 to 5,495 s each on 4 vCPUs (AMD EPYC, Intel Xeon).", "r²SCAN relaxation, 128 runs (170 atoms): 115 to 897 s each on 16 vCPUs (AMD EPYC, Intel Xeon).", "HSE06 single point, 4 runs (170 atoms): 672 to 1,406 s each on 16 vCPUs (AMD EPYC, Intel Xeon)."]}